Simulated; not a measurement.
{"formula": "In2SnTe2", "space_group": "C2/m", "property": "orbital make-up of the electronic states", "method": {"name": "r²SCAN+rVV10, with Löwdin's projections of the states", "program": "our DFT code", "known_error": "In our tests on 61 crystals, our DFT code and VASP agreed within 0.05 eV on a centre and 1 point on a share nine times in ten, but another choice of orbitals often changes a share by 10 to 60% of itself, and typically moves a centre by 0.1 eV, or by 0.3 for an early metal's d and 0.7 for a metal's p."}, "notes": ["Our DFT code projects the states on free atoms' orbitals, made orthogonal by Löwdin's method, and our own script averages over energy, so counts and shares are approximate.", "A shell's centre is the mean energy of the middle 80% of its filled states, over all its element's atoms, and its marks are the means around their 10% and 90% points. Its count includes its share of the bonds, so a formally empty shell has one too.", "Energies are from the Fermi level, and states are counted down to −17 eV. A shell may have gaps between its marks, so its centre is a mean and needn't be a level. Weight in a distant band can pull a mark far out, and the centre too.", "Densities of states are of both spins, and are converged to about 5%, except beside narrow peaks and in dips. Those at the Fermi level are averaged over about 0.1 eV, so beside a steep edge they take in its tail.", "The rest of the states lies in shells that aren't named, such as most elements' outer s, or in no orbital, as between the atoms.", "These states are calculated without spin–orbit coupling, which would split In 5p, Sn 5p and Te 5p."], "caution": "The crystal's structure or ground state is in some doubt; see the notes after the results.", "values": {"filled_shells": {"In 5s": {"electrons_per_atom": 1.6, "centre_eV": -4.43, "lower_mark_eV": -7.5, "upper_mark_eV": -1.0}, "In 5p": {"electrons_per_atom": 1.4, "centre_eV": null, "lower_mark_eV": null, "upper_mark_eV": -1.3}, "Sn 5s": {"electrons_per_atom": 1.8, "centre_eV": -6.61, "lower_mark_eV": -9.5, "upper_mark_eV": -1.5}, "Sn 5p": {"electrons_per_atom": 2.0, "centre_eV": null, "lower_mark_eV": null, "upper_mark_eV": -1.4}, "Te 5s": {"electrons_per_atom": 1.8, "centre_eV": -11.49, "lower_mark_eV": -12.4, "upper_mark_eV": -7.3}, "Te 5p": {"electrons_per_atom": 4.3, "centre_eV": -3.01, "lower_mark_eV": -6.2, "upper_mark_eV": -1.1}}, "states_at_the_fermi_level_per_eV_per_atom": 0.019, "mean_states_per_eV_per_atom_in_ranges_from_the_fermi_level": {"−1.5 to 0 eV": 0.39, "−0.3 to 0 eV": 0.038, "0 to 0.3 eV": 0.084, "0 to 1.5 eV": 0.42}, "shares_at_the_fermi_level_percent": {"In 5p": 28, "Te 5p": 23, "In 5s": 21, "Sn 5p": 15, "Te 5s": 5, "Sn 5s": 4, "the rest": 3}, "states_at_the_fermi_level_per_eV_per_atom_of_its_element": {"In 5s": 0.01, "In 5p": 0.013, "Sn 5s": 0.004, "Sn 5p": 0.014, "Te 5s": 0.002, "Te 5p": 0.011}}, "structure": {"cell": {"a": 16.243, "b": 4.611, "c": 9.177, "beta": 106.69}, "sites": [["In", "4i", 0.0102, 0, 0.2581], ["In", "4i", 0.3493, 0, 0.678], ["Sn", "4i", 0.3484, 0, 0.1782], ["Te", "4i", 0.1577, 0, 0.5866], ["Te", "4i", 0.1607, 0, 0.0719]], "relaxed_in": "r²SCAN+rVV10", "starting_structure": "a calculated one from the Alexandria database"}, "ground_state": {"method": "r²SCAN+rVV10", "program": "our DFT code", "energy_above_hull_meV_per_atom": 167, "magnetic_order": "none"}, "notes_on_the_results": {"notes": ["Part of In 5p lies far down, among the s bands, which pull its lower mark down to −11.2 eV, and can pull its centre too, which comes out at −4.34 eV, so neither is given as a value.", "Part of Sn 5p lies far down, among the s bands, which pull its lower mark down to −9.9 eV, and can pull its centre too, which comes out at −3.84 eV, so neither is given as a value.", "Within 1.5 eV of the Fermi level the density of states, per eV and atom and averaged over about 0.1 eV, is highest (0.64) at +0.60 eV. Within 1.5 eV of the Fermi level it is lowest (0.014) at −0.05 eV.", "The remaining notes are on the crystal's structure and ground state.", "The ground state's bands, in r²SCAN+rVV10, touch or overlap only slightly, and that functional can close a real gap."]}, "run_times": {"this_property": ["Our DFT code, r²SCAN+rVV10 single point with density of states (10 atoms, 196 k-points, 1,800-point k-mesh for the density of states): 70 s on 16 vCPUs (AMD EPYC)."]}}